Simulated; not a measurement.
{"formula": "BaMn2(PO4)2", "space_group": "R-3", "property": "electric field gradients and quadrupole couplings", "method": {"name": "r²SCAN+U (U = 1.7 eV on Mn)", "program": "dft", "known_error": "In our tests on 74 crystals, none a known magnet or with a U, 83 quadrupole couplings lay typically 10% from the measured ones, but small ones can be far off, and in four salts with nearly degenerate d orbitals Fe's Mössbauer splittings were mostly 1.6 to 3 times too large."}, "notes": ["The gradients are for atoms at rest. Vzz is the tensor's principal value of largest size. A coupling is the size of eQVzz/h, for the isotope's tabulated quadrupole moment Q (Stone, IAEA, INDC(NDS)-0833, 2021). A site's number counts its element's sites in the structure's order.", "The gradients are those of the magnetic state, whose order, uneven filling of the orbitals or slight distortion can give a site a gradient or an asymmetry that the structure's symmetry forbids. Where it makes a site's atoms differ, the largest is given. An NQR line leaves out the hyperfine field of that order, which would split it.", "The remaining notes are on the crystal's structure and ground state.", "In our tests on oxides of divalent Mn or Ni, the gap in r²SCAN with a U was mostly too narrow, by up to 1.8 eV.", "r²SCAN+U can choose the wrong magnetic order, or give one to a crystal that really has none."], "structure": {"cell": {"a": 4.981, "c": 22.998}, "sites": [["Ba", "3a", 0, 0, 0], ["Mn", "6c", 0, 0, 0.1739], ["P", "6c", 0, 0, 0.4222], ["O", "6c", 0, 0, 0.3565], ["O", "18f", 0.0207, 0.3045, 0.555]], "relaxed_in": "r²SCAN+U (U = 1.7 eV on Mn)", "starting_structure": "a calculated one, made by putting other elements into a structure from the Materials Project or the Crystallography Open Database and relaxing it with the learned potential PET-OMat"}, "values": {"sites": {"Ba": {"Vzz_1e21_V_per_m2": 7.88, "asymmetry": 0.0, "isotope": "137Ba", "quadrupole_coupling_size_MHz": 45.0, "highest_NQR_line_MHz": 22.5}, "Mn": {"Vzz_1e21_V_per_m2": -0.94, "asymmetry": 0.0, "Vzz_axis": "along c", "isotope": "55Mn", "quadrupole_coupling_size_MHz": 7.47, "highest_NQR_line_MHz": 2.24}, "P": {"Vzz_1e21_V_per_m2": -2.91, "asymmetry": 0.0}, "O1": {"Vzz_1e21_V_per_m2": 7.45, "asymmetry": 0.0, "isotope": "17O", "quadrupole_coupling_size_MHz": 4.61, "highest_NQR_line_MHz": 1.38}, "O2": {"Vzz_1e21_V_per_m2": 9.31, "asymmetry": 0.26, "isotope": "17O", "quadrupole_coupling_size_MHz": 5.76, "highest_NQR_line_MHz": 1.71}}}, "ground_state": {"method": "r²SCAN+U", "program": "dft", "energy_above_hull_meV_per_atom": 0, "magnetic_order": "antiferromagnetic"}, "notes_on_the_results": {"notes": ["By Löwdin's projections, Mn's d orbitals hold 5.23 electrons, and dxy + dx²−y² − (dxz + dyz)/2 − dz² is −0.01, with z along the axis of Vzz. These counts move charge from anions to cations, so they compare only between sites with like neighbours, and to about 0.03 electron. A positive imbalance makes Vzz more positive, but uneven p orbitals, which aren't counted, often outweigh it."]}, "run_times": {"this_property": ["r²SCAN+U single point with electric field gradients (13 atoms, 256 k-points, spin-polarised): 19 s on 16 vCPUs (AMD EPYC).", "r²SCAN+U single point (13 atoms, 256 k-points, spin-polarised): 23 s on 16 vCPUs (AMD EPYC).", "Together these used 11 vCPU-minutes."]}}